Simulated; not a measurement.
{"formula": "C18H15BrF3NO", "space_group": "P1", "property": "refractive index and optical absorption", "method": {"name": "r²SCAN+rVV10 by independent particles, moved to HSE06's gap, without excitons, local fields, phonons or spin–orbit coupling", "program": "dft", "known_error": "In our tests on three crystals of molecules or rare-gas atoms the refractive index was 6 to 9% too high, partly because their relaxed cells are denser than the measured ones."}, "notes": ["Local fields, which are strong in a molecule or a molecular ion, would lower the index most along its bonds, and can halve the birefringence, though they hardly changed a carbonate's.", "The onsets rest on HSE06's gap, which is too narrow in such crystals, and leave out excitons, which lower a real edge and so take back much of that error, or reverse it. In our two tests, that gap lay 0.3 and 0.4 eV above the measured edge of absorption.", "The remaining notes are on the crystal's structure and ground state.", "In a crystal of molecules, the gap in r²SCAN+rVV10 was typically 35 to 45% narrower than by G₀W₀ in our tests."], "values": {"refractive_index_at_long_wavelengths": 1.74, "electronic_permittivity": 3.01, "refractive_index_at_589_nm": 1.78, "refractive_index_at_589_nm_by_polarisation": {"along b": 1.63, "at 10° from a": 1.75, "at 25° from c": 1.94}, "birefringence_at_long_wavelengths": 0.276, "birefringence_at_589_nm": 0.315, "abbe_number": 24, "onset_of_direct_absorption_at_1_per_μm_eV": 4.54, "onset_above_band_gap_eV": 0.02, "onset_of_direct_absorption_at_10_per_μm_eV": 4.76, "direct_absorption_at_589_nm_per_μm": 0, "efficiency_of_an_ideal_solar_cell_0.5_μm_thick_by_direct_absorption_percent": 0.0}, "structure": {"cell": {"a": 4.945, "b": 8.098, "c": 10.236, "alpha": 101.13, "beta": 101.77, "gamma": 90.75}, "sites": [["C", "1a", 0, 0, 0], ["C", "1a", 0.0109, 0.6832, 0.7278], ["C", "1a", 0.0191, 0.0409, 0.1403], ["C", "1a", 0.0486, 0.6239, 0.5833], ["C", "1a", 0.0877, 0.9942, 0.7259], ["C", "1a", 0.1769, 0.8503, 0.7936], ["C", "1a", 0.1896, 0.8963, 0.9458], ["C", "1a", 0.2273, 0.9782, 0.2276], ["C", "1a", 0.3966, 0.833, 0.0344], ["C", "1a", 0.4158, 0.8734, 0.1742], ["C", "1a", 0.5112, 0.3666, 0.1356], ["C", "1a", 0.5622, 0.4097, 0.2767], ["C", "1a", 0.6848, 0.436, 0.0675], ["C", "1a", 0.7842, 0.5213, 0.3483], ["C", "1a", 0.8089, 0.1461, 0.5649], ["C", "1a", 0.8651, -0.0034, 0.6283], ["C", "1a", 0.9078, 0.5457, 0.1366], ["C", "1a", 0.9582, 0.5882, 0.2777], ["H", "1a", 0.0407, 0.6, 0.0822], ["H", "1a", 0.091, 0.5875, 0.7856], ["H", "1a", 0.1297, 0.6751, 0.3323], ["H", "1a", 0.2232, 0.1075, 0.7624], ["H", "1a", 0.2428, 0.0116, 0.3367], ["H", "1a", 0.3903, 0.8299, 0.7813], ["H", "1a", 0.3383, 0.2803, 0.0805], ["H", "1a", 0.4267, 0.358, 0.3315], ["H", "1a", 0.5466, 0.7535, -0.0066], ["H", "1a", 0.5808, 0.8247, 0.2412], ["H", "1a", 0.6334, 0.5694, 0.5244], ["H", "1a", 0.7148, 0.8912, 0.5857], ["H", "1a", 0.7922, 0.693, 0.7316], ["H", "1a", 0.8379, 0.0509, 0.9328], ["H", "1a", 0.8712, 0.1221, 0.1811], ["O", "1a", 0.2797, 0.6256, 0.5557], ["N", "1a", 0.8126, 0.5711, 0.49], ["Br", "1a", 0.6125, 0.3825, 0.8737], ["F", "1a", 0.5509, 0.2002, 0.5686], ["F", "1a", 0.8203, 0.1109, 0.4313], ["F", "1a", 0.9878, 0.2783, 0.6241]], "relaxed_in": "r²SCAN+rVV10", "starting_structure": "a measured one from the Crystallography Open Database"}, "ground_state": {"method": "r²SCAN+rVV10", "program": "dft", "energy_above_hull_meV_per_atom": 237, "magnetic_order": "none"}, "notes_on_the_results": {"notes": ["Every transition is moved up by 0.82 eV, which makes the least direct gap 4.53 eV, as in HSE06. That is also its band gap.", "The transition across r²SCAN+rVV10's least direct gap, at Γ, is weak: its Kane energy 2|p|²/m is 0.34 eV, as a mean over polarisations. The first transition at that point whose mean Kane energy is 1 eV or more lies 0.38 eV higher.", "Some polarisation reaches 1 per μm at 4.53 eV, and at 5.05 eV all of them do, a spread of 0.52 eV. The first polarisation lies at 34° from c and the last at 33° from b, 87° apart.", "Up to 12 eV, the mean ε₂, smoothed by 0.1 eV, has peaks of 3.6 at 4.9 eV, 5.4 at 6.2 eV, 0.95 at 8.0 eV and 2.1 at 9.4 eV.", "The remaining notes are on the crystal's structure and ground state.", "Its volume ends 6% smaller than in the measured structure from which it began. The calculation leaves out thermal and zero-point expansion."]}, "run_times": {"this_property": ["HSE06 single point with band energies (39 atoms, 16 k-points, bands at 5 k-points): 31 s on 16 vCPUs (AMD EPYC).", "r²SCAN+rVV10 single point with independent-particle optics (39 atoms, 54 k-points, 158 bands, k·p interpolation between the k-points): 52 s on 16 vCPUs (Intel Xeon).", "r²SCAN+rVV10 single point with independent-particle optics (39 atoms, 54 k-points, 1 k-point for the optics, 60 empty bands): 34 s on 16 vCPUs (AMD EPYC).", "Together these used 31 vCPU-minutes."]}}